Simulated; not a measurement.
{"formula": "Mg3Zr2TiN6", "space_group": "C2/m", "property": "spin–orbit splittings at the band edges", "method": {"name": "r²SCAN with spin–orbit coupling", "program": "dft", "known_error": "In our tests on 11 semiconductors with no atom heavier than tellurium, r²SCAN's split-off energies were typically 5% under the measured ones (in Carrier and Wei, arXiv:cond-mat/0403409), while its gaps are usually too narrow, and its spin splittings have had only one test against measurement (Sakano et al., arXiv:1205.3005)."}, "notes": ["The bands, and so the gap, were made self-consistent with spin–orbit coupling, with no atom moved.", "The crystal has an inversion, which with time reversal keeps every level twofold, so no band's spins are split.", "Coordinates of k are in the reciprocal axes of the conventional cell."], "structure": {"cell": {"a": 13.66, "b": 3.15, "c": 6.25, "beta": 102.65}, "sites": [["Mg", "2a", 0, 0, 0], ["Mg", "4i", 0.3379, 0, 0.6682], ["Zr", "4i", 0.3354, 0, 0.1729], ["Ti", "2c", 0, 0, 0.5], ["N", "4i", 0.1583, 0, 0.5819], ["N", "4i", 0.1676, 0, 0.0782], ["N", "4i", 0.4985, 0, 0.2684]], "relaxed_in": "r²SCAN", "starting_structure": "a calculated one from the Alexandria database"}, "values": {"r²SCAN_gap_without_the_coupling_eV": 1.09, "r²SCAN_gap_with_the_coupling_eV": 1.09, "valence_top_at": "Γ", "conduction_bottom_at": "zone-boundary point k = (1, 0, 0)", "valence_spin_splitting_meV": 0, "valence_spin_splitting_coefficient_α_eV_Å": 0, "conduction_spin_splitting_meV": 0, "conduction_spin_splitting_coefficient_α_eV_Å": 0}, "ground_state": {"method": "r²SCAN", "program": "dft", "energy_above_hull_meV_per_atom": 31, "magnetic_order": "none"}, "notes_on_the_results": {"notes": ["Without the coupling, the valence edge at Γ has three levels within 174 meV. With it, the second pair of levels there lies 37 meV lower than the first, and the third 182 meV lower. The closest fit to one threefold level has a split-off energy of 43 meV. That doesn't count as a value, since unrelated levels can fit so small an energy by chance.", "Without the coupling, the conduction edge isn't a threefold level that lies clear of the other bands, so it gets no split-off energy.", "The remaining notes are on the crystal's structure and ground state.", "At its size, the gap in r²SCAN is typically 20 to 40% too narrow, by our tests, and can be under half the real one."]}, "run_times": {"this_property": ["r²SCAN+SOC single point with band energies (12 atoms, 80 k-points, with a search for the band edges over many further k-points): 12 s on 16 vCPUs (AMD EPYC)."]}}